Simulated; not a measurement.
{"formula": "Ba5Mo2N7", "space_group": "P-1", "property": "refractive index and optical absorption", "method": {"name": "r²SCAN by independent particles, moved to HSE06's gap, without excitons, local fields, phonons or spin–orbit coupling", "program": "dft", "known_error": "In our tests on 54 crystals with direct gaps over 1.2 eV, it missed the refractive index measured below the gap by 3% on average, while Abbe numbers were about a quarter too high, and absorption near the edge was often only half the measured."}, "notes": ["The onsets share the error of HSE06's gap. In our tests on 150 semiconductors to which it gave 1 to 4 eV, HSE06 missed the measured gap by 0.3 eV on average, and was up to about 1 eV too narrow in ionic ones.", "Coordinates of k are in the reciprocal axes of the conventional cell."], "values": {"refractive_index_at_long_wavelengths": 2.47, "electronic_permittivity": 6.09, "refractive_index_at_589_nm": 2.66, "refractive_index_at_589_nm_by_polarisation": {"at 42° from b": 2.49, "at 23° from c": 2.67, "at 44° from a": 2.82}, "birefringence_at_long_wavelengths": 0.123, "birefringence_at_589_nm": 0.327, "abbe_number": null, "onset_of_direct_absorption_at_1_per_μm_eV": 1.81, "onset_above_band_gap_eV": 0.13, "onset_of_direct_absorption_at_10_per_μm_eV": 3.25, "direct_absorption_at_589_nm_per_μm": 1.8, "efficiency_of_an_ideal_solar_cell_0.5_μm_thick_by_direct_absorption_percent": 23.3}, "structure": {"cell": {"a": 6.769, "b": 9.646, "c": 9.748, "alpha": 65.06, "beta": 82.56, "gamma": 90.28}, "sites": [["Ba", "2i", 0.0997, 0.2116, 0.4171], ["Ba", "2i", 0.2039, 0.4124, 0.6526], ["Ba", "2i", 0.2303, 0.0094, 0.0683], ["Ba", "2i", 0.361, 0.5855, 0.1693], ["Ba", "2i", 0.3867, 0.8399, 0.7361], ["Mo", "2i", 0.0767, 0.3633, 0.0232], ["Mo", "2i", 0.3815, 0.7848, 0.4073], ["N", "2i", 0.0524, 0.557, 0.832], ["N", "2i", 0.0785, 0.7936, 0.9755], ["N", "2i", 0.1649, 0.67, 0.3975], ["N", "2i", 0.272, 0.9429, 0.4496], ["N", "2i", 0.3289, 0.3075, 0.066], ["N", "2i", 0.4515, 0.1403, 0.7818], ["N", "2i", 0.4793, 0.3368, 0.4349]], "relaxed_in": "r²SCAN", "starting_structure": "a guess, made by putting other elements into another crystal's structure, and relaxing or resizing it with learned potentials"}, "ground_state": {"method": "r²SCAN", "program": "dft", "energy_above_hull_meV_per_atom": 0, "magnetic_order": "none"}, "notes_on_the_results": {"notes": ["Every transition is moved up by 0.62 eV, which makes the least direct gap 1.69 eV, as in HSE06. That is also its band gap, to within 0.02 eV.", "The transition across r²SCAN's least direct gap, at the zone-boundary point k = (0.5, 0, 0.5), is weak: its Kane energy 2|p|²/m is 0.06 eV, as a mean over polarisations. The first transition at that point whose mean Kane energy is 1 eV or more lies 2.18 eV higher.", "Some polarisation reaches 1 per μm at 1.72 eV, and at 2.24 eV all of them do, a spread of 0.52 eV. The first polarisation lies at 57° from c and the last at 22° from b, 81° apart.", "Up to 9 eV, the mean ε₂, smoothed, has peaks of 1.0 at 2.4 eV and 6.6 at 7.0 eV.", "Light of 589 nm lies above the direct gap, so the index there is the real part of a complex one, which we haven't tested and which can change fast with the wavelength. The mean index doesn't rise from 656 nm to 486, where it is 2.66 and 2.66, so it has no Abbe number.", "Sunlight (AM1.5G) offers 22.9 mA/cm² above the band gap of 1.68 eV, of which a film 500 nm thick on a mirror, with no reflection at its front, absorbs 18.4. With only the radiative loss of a perfect absorber with that gap, a film's efficiency would be 23.3%.", "The remaining notes are on the crystal's structure and ground state.", "At its size, the gap in r²SCAN is typically 20 to 40% too narrow, by our tests, and can be under half the real one."]}, "run_times": {"this_property": ["HSE06 single point with band energies (28 atoms, 24 k-points, bands at 4 k-points): 50 s on 32 vCPUs (AMD EPYC).", "r²SCAN single point with independent-particle optics, 2 runs (28 atoms, 36 k-points): 31 s (1 k-point for the optics, 110 empty bands) and 14 min (179 empty bands) on 16 vCPUs (AMD EPYC).", "Together these used 4.3 vCPU-hours."]}}